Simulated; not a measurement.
{"formula": "CuIrAsO6", "space_group": "C2/c", "property": "Mössbauer parameters", "of": {"nucleus": "193Ir"}, "method": {"name": "r²SCAN", "program": "dft", "known_error": "These runs use the DFT code's usual PAW data, as the ground state did."}, "notes": ["The hyperfine field rests on the calculated magnetic order, leaves out its orbital and dipolar parts, which can be as large, and isn't given as a value. It has hardly been tested at this nucleus, and may be several times off.", "Spin–orbit coupling is left out, which can move the gradients at and beside Ir. In our tests it moved some heavy elements' by next to nothing, and Bi's in Bi₂Se₃ by over half.", "The gradients are those of the magnetic state, whose order, uneven filling of the orbitals or slight distortion can give a site a gradient or an asymmetry that the structure's symmetry forbids.", "The gradient at Ir depends on how its open d shell is filled, which spin–orbit coupling, left out here, can change. In our tests on four salts of Fe with nearly degenerate d orbitals, the splittings were mostly 1.6 to 3 times too large.", "The remaining notes are on the crystal's structure and ground state.", "The magnetic orders were compared without spin–orbit coupling, which is strong on Ir, and can change which is lowest.", "r²SCAN+U can choose the wrong magnetic order, or give one to a crystal that really has none.", "Where Cu is beyond divalent, the gap and the moments can be false: r²SCAN with a U gave both to LaCuO₃, whose films are paramagnetic metals (Wang et al., arXiv:2504.07369, 2025).", "With a U, an order of the d orbitals can distort a crystal far more than it really does."], "caution": "The crystal's structure or ground state is in some doubt; see the notes after the results.", "structure": {"cell": {"a": 4.849, "b": 8.859, "c": 8.796, "beta": 91.68}, "sites": [["Cu", "4a", 0, 0, 0], ["Ir", "4e", 0, 0.3139, 0.25], ["As", "4e", 0, 0.6387, 0.25], ["O", "8f", 0.15, 0.486, 0.3668], ["O", "8f", 0.1732, 0.2088, 0.8613], ["O", "8f", 0.1922, 0.1493, 0.3672]], "relaxed_in": "r²SCAN+U (U = 3 eV on Cu)", "starting_structure": "a calculated one from the Alexandria database"}, "values": {"sites": {"Ir": {"isomer_shift_mm_per_s": -0.06, "quadrupole_splitting_mm_per_s": 1.18, "Vzz_1e21_V_per_m2": 7.2, "asymmetry": 0.61, "Vzz_axis": "at 29° to its shortest bond (to O)", "contact_hyperfine_field_T": null}}}, "ground_state": {"method": "r²SCAN+U", "program": "dft", "energy_above_hull_meV_per_atom": 73, "magnetic_order": "antiferromagnetic"}, "notes_on_the_results": {"notes": ["The parameters are for atoms at rest. Velocities are for the γ ray of 73 keV. They are calculated without the U, on the structure and in the magnetic order that r²SCAN+U gave. The splitting has the sign of eQVzz, for the ground level's tabulated quadrupole moment Q of +751 mb (Stone, IAEA, INDC(NDS)-0833, 2021).", "At Ir the calculation gives a contact hyperfine field of size 49.5 T.", "By Löwdin's projections in the DFT code, Ir's d orbitals hold 6.78 electrons, and dxy + dx²−y² − (dxz + dyz)/2 − dz² is +0.20, with z along the axis of Vzz. These counts move charge from anions to cations, so they compare only between sites with like neighbours, and to about 0.03 electron. A positive imbalance makes Vzz more positive, but uneven p orbitals, which aren't counted, often outweigh it.", "The isomer shift is against Ir metal, from the density at the nucleus by a straight line that is fitted to the measured shifts of 7 sites. So few sites make the known error itself unsure, and five of them are complex ions, which we calculated in salts of our own choice.", "The remaining notes are on the crystal's structure and ground state.", "The crystal's relaxation began in space group P-31c with 18 atoms in the primitive cell, and didn't keep that symmetry.", "The electrons with a U may settle in several states, and this is the lowest that a search found in this cell.", "The crystal has moments on Ir, which has no U, and in our tests on such compounds the gap in r²SCAN+U was typically a third of HSE06's.", "We don't give the band gap with spin–orbit coupling, which is in doubt."]}, "run_times": {"this_property": ["r²SCAN single point with electric field gradients (36 atoms, 108 k-points, spin-polarised): 1.9 min on 16 vCPUs (Intel Xeon).", "r²SCAN single point, 3 runs (36 atoms, spin-polarised): from 32 s (24 k-points) to 1.9 min (108 k-points) on 16 vCPUs (AMD EPYC), summing to 4.0 min.", "Together these used 93 vCPU-minutes."]}}